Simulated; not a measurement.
{"formula": "PbBAsO5", "space_group": "P3_1", "property": "lattice thermal conductivity", "of": {"temperature_K": 600}, "method": {"name": "the phonons' Boltzmann equation with three-phonon, four-phonon and isotope scattering, and wave-like tunnelling between branches, on forces from r²SCAN", "program": "The DFT code, phono3py 4.13 and FourPhonon 1.3, with our own scripts for the force constants", "known_error": "In our tests near 300 K, some in PBEsol, crystals that were too anharmonic for this method or had imaginary modes came out at 0.3 to 4 times the measured value."}, "notes": ["The crystal is taken as perfectly ordered, and any mixing of its elements on one kind of site, as in a solid solution, would usually lower the conductivity, and greatly if their masses differ widely.", "An element's sites are numbered in the order in which the structure lists them.", "Wavevectors q are in the reciprocal axes of the conventional cell.", "The vibrations are calculated without spin–orbit coupling, which can shift them with such heavy atoms.", "The remaining notes are on the crystal's structure and ground state.", "The gap in r²SCAN is typically 20 to 30% too narrow, by our tests.", "With spin–orbit coupling a gap in r²SCAN is usually too narrow, so it needn't be nearer the real one than the gap without."], "caution": "Some of these results are doubtful; see the notes after them.", "structure": {"cell": {"a": 7.157, "c": 6.932}, "sites": [["Pb", "3a", 0.0029, 0.3994, 0], ["B", "3a", 0.1064, 0.0932, 0.3545], ["As", "3a", 0.0042, 0.4066, 0.4994], ["O", "3a", 0.0533, 0.0079, 0.548], ["O", "3a", 0.1321, 0.3174, 0.3435], ["O", "3a", 0.1634, 0.5879, 0.6609], ["O", "3a", 0.337, 0.1538, 0.3082], ["O", "3a", 0.5326, 0.3954, 0.6831]], "relaxed_in": "r²SCAN", "starting_structure": "a calculated one from the Materials Project"}, "values": {"conductivity_W_per_m_K": null}, "ground_state": {"method": "r²SCAN", "program": "dft", "energy_above_hull_meV_per_atom": 3, "magnetic_order": "none"}, "notes_on_the_results": {"notes": ["The conductivity isn't settled, since the calculation gives its phonons a mean width of 14.8% of their frequencies, which is too wide for the method, whose limit is 8%. That width may be the method's error, since the crystal has stiff bonds, with phonons up to 1128 cm⁻¹, and where such bonds swing, as in a molecular ion, this method can overstate four-phonon scattering. Without four-phonon scattering, whose calculated rates are unsure once they are so high, the mean width would be 6.4%. The fitted force constants give no imaginary phonon.", "The solution itself came to 1.10 W/(m K), as a mean over directions. That and the figures below may be far off, and count as no values. In our tests, crystals that were too anharmonic mostly came out at 0.4 to 0.9 times their measured conductivities, but CuI at 4 times. The force constants were fitted to the forces in 92 randomly displaced supercells, with Born charges found by perturbation theory with r²SCAN.", "By direction, the solution came to 0.72 W/(m K) in the plane of a and b, and 1.86 along c.", "The heat capacity is 2.83 MJ/(m³ K). In displacements as large as classical thermal motion's, the cubic forces are 20% of the harmonic ones. The strongest bonds set that figure, which says little of a loosely held atom. Over all the modes, most of which carry little heat, the phonons' widths are on average 14.8% of their frequencies, and would be 6.4% without four-phonon scattering. Four-phonon collisions make 29% of the scattering of those that carry the heat.", "Half of the heat is carried by phonons below 344 cm⁻¹, and nine tenths below 703, in a spectrum that reaches 1128. Half is carried by free paths of over 0.94 nm, in modes that hold 2.9% of the heat capacity. Half is carried by phonons that are faster than 2.3 km/s, and half by those that live longer than 0.31 ps. These medians follow whichever modes still carry the heat, so more scattering can raise them. Those figures are of the mean over directions. In the worst one, half of the heat is carried by modes that hold 0.10% of the heat capacity, and the carriers' velocities have a median component that way of 1.5 km/s, and their lifetimes a median of 2.3 ps. In the best, those are 3.1%, 2.4 km/s and 0.29 ps.", "By frequency, in steps of 200 cm⁻¹ from zero, the shares of the heat are 36, 20, 20, 16, 2 and 6%. By branch, counted from the lowest at each wavevector, the first 6 carry 9, 12, 7, 0, 0 and 0%, and the other 66 together 71%.", "These are the 8 modes with the largest shares of the heat on this mesh of 343 wavevectors, each with its number of equivalent wavevectors, its frequency, speed and lifetime, and their joint share: branch 2 at q = (1/7, 0, 0), ×6, 20 cm⁻¹, 2.2 km/s, 6.7 ps, 3.6%; branch 1 at q = (1/7, 0, 0), ×6, 17 cm⁻¹, 2.3 km/s, 6.0 ps, 3.4%; branch 3 at q = (1/7, 0, 0), ×6, 34 cm⁻¹, 3.6 km/s, 2.3 ps, 3.4%; branch 2 at q = (0, 0, 1/7), ×2, 19 cm⁻¹, 2.4 km/s, 12 ps, 2.5%; branch 3 at q = (0, 0, 1/7), ×2, 37 cm⁻¹, 4.5 km/s, 2.2 ps, 1.6%; branch 1 at q = (0, 1/7, 1/7), ×6, 24 cm⁻¹, 2.2 km/s, 3.1 ps, 1.5%; branch 2 at q = (1/7, 0, 1/7), ×6, 28 cm⁻¹, 2.3 km/s, 2.7 ps, 1.3%; branch 1 at q = (0, 0, 1/7), ×2, 15 cm⁻¹, 2.2 km/s, 6.4 ps, 1.2%. The modes nearest Γ also stand for the longer waves that the mesh misses, so their shares, and those of the lowest frequencies, depend on the mesh. The four-phonon rates are sampled at random, so the lifetime and share of a mode that is scattered mostly that way can be far off.", "It would be 19% higher without four-phonon scattering, 1% higher with one isotope of each element, and the same by relaxation times. Tunnelling between modes gives 65% of it, or 0.72 W/(m K), which is left out of the shares of the heat above. Our own correction for the longest sound waves, which phono3py's mesh samples poorly, gives 3% of the conductivity. In grains of 100 nm, whose walls scatter every phonon, it is 1.09 W/(m K), or 99% as much. That includes 0.72 W/(m K) of tunnelling, which was calculated again with the walls' scattering added to the modes' widths. Of the heat in those grains, tunnelling aside, half is carried below 373 cm⁻¹ and nine tenths below 720, and the lowest three branches carry 26%. With tunnelling, the conductivity within such a grain is 0.71 W/(m K) along a, 0.71 along b and 1.84 along c. Tunnelling isn't calculated again for the mean values without four-phonon scattering and with one isotope of each element, but is held at 0.72 W/(m K).", "By the fitted force constants, the lowest optical mode at Γ is 53 cm⁻¹, moving the atoms mostly perpendicular to c, with 96% of its kinetic energy on Pb; and the lowest mode of the waves that double the cell, at M, is 39 cm⁻¹, with 65% of its kinetic energy on Pb and 25% on O (13% on O3). Under 40 cm⁻¹ the fit can be off by tens of cm⁻¹, and can hide a weak instability. A mode can be low because its atoms are heavy, so these shares needn't show which atom is held most loosely.", "At 600 K its phonons are strongly damped. Heat then also shifts their frequencies, which is left out, and can change the value by a third or more. The widths and the four-phonon share may be too high, and the conductivity too low, since the crystal has stiff bonds, with phonons up to 1128 cm⁻¹, and where such bonds swing, as in a molecular ion, this method can overstate four-phonon scattering.", "A separate calculation of its harmonic spectrum, by frozen waves, found no imaginary mode at its own wavevectors."]}, "run_times": {"this_property": ["Drawing of randomly displaced supercells: 4 s on 4 vCPUs (Intel Xeon).", "r²SCAN single point, 90 runs: from 7 s (72 atoms, 4 k-points) to 34 s (120 atoms, 2×2×2 k-mesh) on 16 vCPUs (AMD EPYC), summing to 22 min.", "r²SCAN single point, 6 runs (2 k-points): from 9 s (72 atoms) to 24 s (96 atoms) on 4 vCPUs (AMD EPYC), summing to 1.7 min.", "r²SCAN DFPT permittivity and Born charges with their ground state (24 atoms, 4×4×4 k-mesh, further k-points of its own for the field's response): 17 s on 16 vCPUs (AMD EPYC).", "phono3py and FourPhonon, phonon Boltzmann transport with three-phonon scattering and randomly sampled four-phonon processes, after a fit of force constants to given forces (24 atoms, 343 three-phonon q-points): 9.8 min on 16 vCPUs (Intel Xeon).", "Together these used 8.6 vCPU-hours."]}}